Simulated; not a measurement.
{"formula": "Ac4Ir2Se", "space_group": "R-3m", "property": "relaxed structure and formation energy", "method": {"name": "r²SCAN+rVV10", "program": "our DFT code", "known_error": "On layered crystals in our tests, it missed measured formation enthalpies by 0.08 eV per atom and volumes by 1.9% on average."}, "notes": ["A learned potential took the relaxation's first steps, and DFT finished it. No distortion of lower symmetry was looked for, except any that an order of spins or orbitals brings, so the crystal may be unstable against one.", "The values with spin–orbit coupling rest on a further run, with no atom moved. All the others leave it out. In our tests on six compounds, our DFT code and VASP differed by 0.01 eV per atom on average in the coupling's effect on the formation energy.", "The hull is built from a list of measured and predicted phases of these elements, in the same method. Most of those were relaxed by a learned potential and then loosely by DFT, which in a few left the potential's cell as it was.", "In our tests the cohesive energies of 22 transition metals missed by 0.4 eV per atom on average, and a compound carries its elements' errors in proportion.", "A label such as Ac1 counts that element's sites, in the structure's order.", "The formation energy is relative to fcc Ac, fcc Ir and trigonal Se.", "Our list of phases has no other structure of this formula, so none was compared.", "Actinium has no stable isotope, so this crystal is radioactive."], "caution": "Some of these results are doubtful; see the notes after them.", "structure": {"cell": {"a": 4.355, "c": 42.705}, "sites": [["Ac", "6c", 0, 0, 0.1242], ["Ac", "6c", 0, 0, 0.2845], ["Ir", "6c", 0, 0, 0.4225], ["Se", "3a", 0, 0, 0]], "relaxed_in": "r²SCAN+rVV10", "before_relaxation": {"source": "a calculated one from the Alexandria database", "space_group": "R-3m", "cell": {"a": 4.387, "c": 43.071}, "sites": [["Ac", "6c", 0, 0, 0.1238], ["Ac", "6c", 0, 0, 0.2846], ["Ir", "6c", 0, 0, 0.4221], ["Se", "3a", 0, 0, 0]]}}, "values": {"formation_energy_eV_per_atom": -1.108, "energy_above_hull_meV_per_atom": 0, "cohesive_energy_eV_per_atom": 5.86, "band_gap_eV": 0.0, "states_at_fermi_level_per_eV_per_atom": 0.18, "unenhanced_sommerfeld_coefficient_mJ_per_K2_per_mol_of_atoms": 0.43, "density_g_per_cm3": 9.74, "volume_Å3_per_atom": 33.4, "magnetic_order": "none", "formation_energy_with_spin_orbit_eV_per_atom": -1.075, "band_gap_with_spin_orbit_eV": 0.0, "states_at_fermi_level_with_spin_orbit_per_eV_per_atom": 0.2, "dimensions_of_bonding": 2, "is_polar": false, "nearest_neighbours_Å": {"Ac–Ir": 2.93, "Ac–Se": 3.27}, "neighbours": {"Ac1": "3 Ir at 2.93 Å", "Ac2": "3 Ir at 3.05 Å and 3 Se at 3.27 Å", "Ir": "6 Ac (3 at 2.93 and 3 at 3.05 Å) [octahedron, angles 86 to 96°]", "Se": "6 Ac at 3.27 Å [SeAc₆ octahedron, angles 84 to 96°]"}, "lowest_mixture_of_other_formulas": [{"formula": "Ac5Ir3", "space_group": "C2/c", "share_of_atoms": 0.571, "formation_energy_eV_per_atom": -0.621, "structure_is_by_analogy": true}, {"formula": "Ac3IrSe2", "space_group": "Fddd", "share_of_atoms": 0.429, "formation_energy_eV_per_atom": -1.709, "structure_is_from": "Alexandria"}], "energy_above_that_mixture_meV_per_atom": -21}, "notes_on_the_results": {"notes": ["The states at the Fermi level are averaged over about 0.1 eV. Its bands overlap so little that this average may be what gives it most of them, so they and the Sommerfeld coefficient are only rough.", "Through its 3 Se, Ac2 shares edges with 3 Ac, and corners with 9 Ac (Ac–Se–Ac 84 to 180°). That count leaves out Ir.", "The strongest bonds, judged by their lengths, form layers, and the shortest contact between those is Ac–Ac at 4.42 Å.", "No lower state came from starting with parallel spins.", "It has no gap, as the valence and conduction bands overlap, by at least 0.03 eV.", "With spin–orbit coupling it has no gap, as the valence and conduction bands overlap by at least 0.04 eV. Without it there is none, as they overlap by at least 0.03 eV. The two overlaps come from different k-points, so a change in them needn't all be the coupling's.", "Its bands, in r²SCAN+rVV10, touch or overlap only slightly, and that functional can close a real gap."]}, "run_times": {"relaxation_and_ground_state": ["The learned potential PET-MAD, first guess at the structure, which DFT may not use (7 atoms): 12 s on 4 vCPUs (AMD EPYC).", "Our DFT code, r²SCAN+rVV10 single point, 5 runs (7 atoms): from 21 s (128 k-points, light settings) to 68 s (49 k-points, spin-polarised) on 4 vCPUs (Intel Xeon), summing to 4.2 min.", "Our DFT code, r²SCAN+rVV10 relaxation (7 atoms, 196 k-points, 9 steps): 1.8 min on 16 vCPUs (Intel Xeon).", "Our DFT code, r²SCAN+rVV10 single point with band energies, 2 runs (7 atoms, 256 k-points): 24 s (bands at 113 k-points) and 43 s (bands at 341 k-points) on 16 vCPUs (Intel Xeon).", "Our DFT code, r²SCAN+rVV10 single point with band energies, 2 runs (7 atoms, 256 k-points): 60 s (bands at 23 k-points) and 65 s (bands at 24 k-points) on 4 vCPUs (Intel Xeon).", "Our DFT code, r²SCAN+rVV10 single point with density of states (7 atoms, 100 k-points, 800-point k-mesh for the density of states): 11 s on 16 vCPUs (Intel Xeon).", "Our DFT code, r²SCAN+rVV10+SOC single point with density of states (7 atoms, 100 k-points, 800-point k-mesh for the density of states): 2.3 min on 16 vCPUs (Intel Xeon).", "Our DFT code, r²SCAN+rVV10+SOC single point with band energies (7 atoms, 100 k-points, bands at 12 k-points): 64 s on 16 vCPUs (Intel Xeon).", "Together these used 2.2 vCPU-hours."]}}